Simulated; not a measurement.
{"formula": "Cd(NH3)2F2", "space_group": "C2/m", "property": "spin–orbit splittings at the band edges", "method": {"name": "r²SCAN with spin–orbit coupling", "program": "dft", "known_error": "In our tests on 11 semiconductors with no atom heavier than tellurium, r²SCAN's split-off energies were typically 5% under the measured ones (in Carrier and Wei, arXiv:cond-mat/0403409), while its gaps are usually too narrow, and its spin splittings have had only one test against measurement (Sakano et al., arXiv:1205.3005)."}, "notes": ["The bands, and so the gap, were made self-consistent with spin–orbit coupling, with no atom moved.", "The crystal has an inversion, which with time reversal keeps every level twofold, so no band's spins are split.", "Coordinates of k are in the reciprocal axes of the conventional cell.", "The remaining notes are on the crystal's structure and ground state.", "The gap in r²SCAN+rVV10 is typically 20 to 30% too narrow, by our tests."], "structure": {"cell": {"a": 7.749, "b": 6.972, "c": 3.497, "beta": 97.49}, "sites": [["Cd", "2a", 0, 0, 0], ["N", "4i", 0.2926, 0, 0.0618], ["H", "4i", 0.3333, 0, 0.7976], ["H", "8j", 0.1505, 0.3828, 0.7956], ["F", "4h", 0, 0.2174, 0.5]], "relaxed_in": "r²SCAN+rVV10", "starting_structure": "a guess, made by putting other elements into another crystal's structure, and relaxing or resizing it with learned potentials"}, "values": {"r²SCAN_gap_without_the_coupling_eV": 4.1, "r²SCAN_gap_with_the_coupling_eV": 4.09, "valence_top_at": "near k = (0.6, 0.02, −0.39)", "conduction_bottom_at": "Γ", "valence_spin_splitting_meV": 0, "valence_spin_splitting_coefficient_α_eV_Å": 0, "conduction_spin_splitting_meV": 0, "conduction_spin_splitting_coefficient_α_eV_Å": 0}, "ground_state": {"method": "r²SCAN+rVV10", "program": "dft", "energy_above_hull_meV_per_atom": 0, "magnetic_order": "none"}, "notes_on_the_results": {"notes": ["Without the coupling, neither edge is a threefold level that lies clear of the other bands, so no split-off energy is given."]}, "run_times": {"this_property": ["r²SCAN single point, 2 runs (11 atoms): 6 s (120 k-points) and 19 s (448 k-points) on 4 vCPUs (Intel Xeon).", "r²SCAN single point with band energies, 3 runs (11 atoms, 120 k-points): from 10 s (bands at 15 k-points) to 16 s (bands at 186 k-points) on 4 vCPUs (Intel Xeon), summing to 37 s.", "r²SCAN+SOC single point with band energies (11 atoms, 120 k-points, with a search for the band edges over many further k-points): 9 s on 16 vCPUs (Intel Xeon).", "Together these used 6.5 vCPU-minutes."]}}